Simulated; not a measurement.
{"formula": "FeRhCu", "space_group": "I4mm", "property": "relaxed structure and formation energy", "method": {"name": "r²SCAN", "program": "dft", "known_error": "On magnetic metals in our tests, it missed measured formation enthalpies by 0.08 eV per atom and volumes by 2% on average. Its competing phases and elements may have used any of our builds. Put on one zero, their energies agreed within 0.13 meV per atom in nine of ten, but about one magnetic run in fifty ended in another state."}, "notes": ["A learned potential took the relaxation's first steps, and DFT finished it. No distortion of lower symmetry was looked for, except any that an order of spins or orbitals brings, so the crystal may be unstable against one.", "The hull is built from a list of measured and predicted phases of these elements, in the same method. Most of those were relaxed by a learned potential and then loosely by DFT, which in a few left the potential's cell as it was.", "In our tests the cohesive energies of 22 transition metals missed by 0.4 eV per atom on average, and a compound carries its elements' errors in proportion.", "The states at the Fermi level are averaged over about 0.1 eV.", "The formation energy is relative to ferromagnetic bcc Fe, fcc Rh and fcc Cu.", "Our list of phases has no other structure of this formula, so none was compared.", "r²SCAN puts the magnetic metals Cr, Fe and Co too low in energy beside many of their compounds, so one that has been made can seem unstable, most of all where that element is among its competing phases. In our tests, the formation energies of CoSb, Co₂P, Zr₂Co, HfCo₂, FeGe, FeSi and Cr₃Si lay about 0.1 to 0.2 eV per atom above measured ones, but those of Pt's alloys with Cr or Fe (CrPt₃, FePt, FePt₃ and Fe₃Pt) lay about as far below.", "The calculation leaves out spin–orbit coupling, which is strong on Rh, and can change or remove the moments, and with them the order and any gap.", "r²SCAN can give a metal moments that are too large, or that the real one lacks, and can choose the wrong order."], "caution": "Some of these results are doubtful; see the notes after them.", "values": {"formation_energy_eV_per_atom": -0.074, "energy_above_hull_meV_per_atom": 86, "cohesive_energy_eV_per_atom": 4.74, "band_gap_eV": 0.0, "states_at_fermi_level_per_eV_per_atom": 0.13, "unenhanced_sommerfeld_coefficient_mJ_per_K2_per_mol_of_atoms": 0.31, "density_g_per_cm3": 9.66, "volume_Å3_per_atom": 12.73, "magnetic_order": "ferromagnetic", "kind_of_order_is_decided_in_this_method": true, "net_moment_μB_per_formula_unit": 4.01, "dimensions_of_bonding": 3, "is_polar": true, "nearest_neighbours_Å": {"Fe–Cu": 2.53, "Fe–Rh": 2.55}, "neighbours": {"Fe": "5 Cu (4 at 2.53 and 1 at 2.77 Å) and 5 Rh (4 at 2.55 and 1 at 2.72 Å)", "Rh": "5 Fe (4 at 2.55 and 1 at 2.72 Å), 5 Cu (4 at 2.59 and 1 at 2.65 Å) and 4 Rh at 3.06 Å", "Cu": "5 Fe (4 at 2.53 and 1 at 2.77 Å) and 5 Rh (4 at 2.59 and 1 at 2.65 Å)"}, "shortest_distances_of_other_pairs_Å": {"Fe–Fe": 3.06, "Cu–Cu": 3.06}, "lowest_mixture_of_other_formulas": [{"formula": "Fe5Rh6Cu", "space_group": "Cmmm", "share_of_atoms": 0.533, "formation_energy_eV_per_atom": -0.228, "structure_is_from": "Alexandria"}, {"formula": "Cu", "share_of_atoms": 0.289}, {"formula": "Fe5Rh3", "space_group": "Cmmm", "share_of_atoms": 0.178, "formation_energy_eV_per_atom": -0.212, "structure_is_from": "Alexandria"}], "energy_above_that_mixture_meV_per_atom": 86}, "structure": {"cell": {"a": 3.063, "c": 8.141}, "sites": [["Fe", "2a", 0, 0, 0], ["Rh", "2a", 0, 0, 0.3345], ["Cu", "2a", 0, 0, 0.6601]], "relaxed_in": "r²SCAN", "before_relaxation": {"source": "a calculated one from the Alexandria database", "space_group": "Imm2", "cell": {"a": 2.745, "b": 3.572, "c": 7.932}, "sites": [["Fe", "2a", 0, 0, 0], ["Rh", "2a", 0, 0, 0.3346], ["Cu", "2a", 0, 0, 0.6646]]}}, "notes_on_the_results": {"notes": ["The crystal's relaxation moved far from the starting structure.", "The crystal's relaxation began in space group Imm2 with 3 atoms in the primitive cell, and ended within 0.03 Å of the higher symmetry of space group I4mm."]}, "run_times": {"relaxation_and_ground_state": ["The learned potential PET-OMat, first guess at the structure, which DFT may not use (3 atoms): 9 s on 4 vCPUs (Intel Xeon).", "r²SCAN single point, 18 runs: from 7 s (3 atoms, 240 k-points, spin-polarised) to 55 s (6 atoms, 1,144 k-points, spin-polarised) on 4 vCPUs (Intel Xeon), summing to 6.6 min.", "r²SCAN single point, 3 runs (12 atoms, spin-polarised, light settings): from 14 s (320 k-points) to 33 s (500 k-points) on 16 vCPUs (Intel Xeon), summing to 78 s.", "r²SCAN relaxation, 2 runs (3 atoms, spin-polarised): 32 s (972 k-points, 5 steps) and 42 s (1,125 k-points, 10 steps) on 4 vCPUs (Intel Xeon).", "r²SCAN relaxation, 9 runs (spin-polarised): from 10 s (6 atoms, 486 k-points, 9 steps) to 46 s (12 atoms, 264 k-points, 7 steps) on 16 vCPUs, summing to 3.8 min.", "r²SCAN single point with band energies (3 atoms, 5,400 k-points, bands at 811 k-points, spin-polarised): 13 s on 16 vCPUs (AMD EPYC).", "Together these used 1.9 vCPU-hours."]}}